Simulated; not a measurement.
{"formula": "Ba2AuGa2", "space_group": "C2/c", "property": "optical response and colour of a metal", "method": {"name": "r²SCAN", "program": "dft", "known_error": "In our tests on 21 metals, its reflectance near 633 nm missed the measured one by 4 percentage points in the median, but by 19 to 28 in copper, TiN and AuAl₂, and in an earlier test by 38 in VN."}, "notes": ["The spectrum is that of independent particles, without local fields or spin–orbit coupling. The free electrons' damping isn't calculated, but taken as 0.1 eV. The transitions between bands are smeared by 0.1 eV, and their lifetimes, which would smooth peaks and dips, are left out.", "A reflectance is a flat surface's at normal incidence, and the colour is that of its mirror reflection in daylight. They and ε are means over polarisations. The film is free-standing and has that mean ε, and the sunlight is AM1.5G. The sphere is far smaller than the wavelength, and a value for a range is a mean over photon energy.", "r²SCAN puts the filled d bands of Au too high, so any transitions from them begin too low, in a true metal by some tenths of an eV.", "The lowest plasmon is taken as the first energy at which ε₁ rises through zero with an ε₂ under 2, or under 5 if that zero is sharp. The strongest peak of energy loss can lie far higher. Over 8 eV ε₁ often grazes zero, so the plasmon can be many eV wide, and another zero could have counted. Its energy hasn't been tested against measurement."], "values": {"unscreened_plasma_energy_of_free_electrons_eV": 2.37, "least_unscreened_plasma_energy_over_polarisations_eV": 1.96, "polarisation_of_plasmon_and_onset": "in the direction in which the crystal conducts best", "lowest_plasmon_eV": 9.55, "interband_onset_eV": null, "reflectance_percent": {"450 nm": 48, "550 nm": 48, "633 nm": 51, "650 nm": 51}, "permittivity_at_633_nm": {"ε1": 0.0, "ε2": 16}, "interband_ε2": {"0.5 eV": 36, "0.75 eV": 37, "1 eV": 31, "1.25 eV": 23, "1.5 eV": 21, "2 eV": 16, "3 eV": 12, "5 eV": 5.0}, "plasmonic_quality_−ε1/ε2_at_633_nm": 0.0, "colour_CIELAB": {"L*": 75, "a*": 2, "b*": 1, "C*": 2}, "sunlight_absorbed_by_an_opaque_piece_percent": 48, "daylight_through_a_10_nm_film_percent": 30, "width_of_hyperbolic_range_eV": 0.0, "absorption_of_a_small_sphere_in_water_um2_per_um3": {"400 to 700 nm": 18, "700 to 1350 nm": 5.7}, "mean_interband_ε2_from_800_to_2500_nm": 29}, "structure": {"cell": {"a": 11.107, "b": 7.445, "c": 7.442, "beta": 109.64}, "sites": [["Ba", "8f", 0.1821, 0.0606, 0.1657], ["Au", "4e", 0, 0.7116, 0.25], ["Ga", "8f", 0.0564, 0.3716, 0.4374]], "relaxed_in": "r²SCAN", "starting_structure": "a calculated one from the Alexandria database"}, "ground_state": {"method": "r²SCAN", "program": "dft", "energy_above_hull_meV_per_atom": 91, "magnetic_order": "none"}, "notes_on_the_results": {"notes": ["The free electrons' plasma energy is 2.37 eV (2.9 at 5° from c, 2.1 nearly perpendicular to the bc plane and 2.0 along b). The plasmon is given for light polarised in the direction in which the crystal conducts best. That polarisation's ε₁ first rises through zero at 0.47 eV, but with an ε₂ of 61 that is too damped to count as a plasmon. The lowest zero that is sharp, or has little loss, is the plasmon at 9.55 eV.", "For light polarised in the direction in which the crystal conducts best, the ε₂ of the transitions between bands is already over 1 at 0.3 eV, the lowest energy that is looked at, so no onset is given. A clear window, in which it stays under 1 just above the plasmon, is looked for only where the plasmon lies under 5 eV.", "At 633 nm, by axis, ε is −6.0 + 17i at 7° from c, 0.72 + 16i nearly perpendicular to the bc plane and 5.3 + 15i along b. Depending on the polarisation, the reflectance runs from 44 to 58%, a contrast of 14 points.", "The absorption of a small sphere of it in water has no strong, clear peak between 0.5 and 5 eV, but rises to 104 μm² per μm³ by 5 eV. The sphere's plasmon needs ε₁ near −3.5 and a small ε₂.", "From 0.94 eV to 3.02 eV, ε₁ is negative for one polarisation and positive for another, and that is the widest of several such stretches. But to count as hyperbolic it has to be larger in size than ε₂ in both, and no such range is 0.05 eV wide. Within that stretch it comes nearest at 1.51 eV, where ε is −11 + 27i at 11° from c and 7.0 + 17i along b."]}, "run_times": {"this_property": ["r²SCAN single point with independent-particle optics (10 atoms, 216 k-points, 108-point k-mesh for the optics, 165 bands, k·p interpolation between the k-points): 49 s on 16 vCPUs (AMD EPYC)."]}}